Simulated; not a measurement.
{"formula": "Ba3RuO6", "space_group": "P2_1/c", "property": "dielectric response", "method": {"name": "PBEsol+U (U = 3.5 eV on Ru) perturbation theory, at 0 K, in its magnetic order", "program": "dft", "known_error": "In our tests of PBEsol on magnetic insulators, nearly all with a U, the electronic permittivity was typically 17% above the measured one (17 crystals, whose mean errors ran from 5 to 40%), and the static one typically 15% off, mostly too high, and at worst by about 43% (19, many measured at room temperature), but no tested crystal had a moment on a 4d or 5d metal."}, "notes": ["The remaining notes are on the crystal's structure and ground state.", "r²SCAN can choose the wrong magnetic order, or give one to a crystal that really has none."], "caution": "Some of these results are doubtful; see the notes after them.", "values": {"static_permittivity": null, "electronic_permittivity": null, "ionic_permittivity": null, "refractive_index": null, "principal_refractive_indices": null, "birefringence": null, "reflectance_below_the_gap": null, "electronic_polarisability_Å3_per_formula_unit": null, "static_permittivity_tensor": null, "electronic_permittivity_tensor": null, "born_charges_e": null, "infrared_active_frequencies_cm-1": null, "permittivity_that_each_adds": null, "other_optical_frequencies_cm-1": null, "highest_polar_longitudinal_frequency_cm-1": null}, "structure": {"cell": {"a": 6.272, "b": 6.115, "c": 10.46, "beta": 123.67}, "sites": [["Ba", "2a", 0, 0, 0], ["Ba", "4e", 0.2732, 0.0251, 0.7568], ["Ru", "2d", 0.5, 0, 0.5], ["O", "4e", 0.2069, 0.0136, 0.294], ["O", "4e", 0.324, 0.7034, 0.0553], ["O", "4e", 0.3666, 0.2403, 0.553]], "relaxed_in": "r²SCAN", "starting_structure": "a calculated one from the Alexandria database"}, "ground_state": {"method": "r²SCAN", "program": "dft", "energy_above_hull_meV_per_atom": 57, "magnetic_order": "antiferromagnetic"}, "notes_on_the_results": {"notes": ["In r²SCAN the gap is under 0.3 eV, so the crystal was relaxed again in PBEsol+U, with a U of 3.5 eV on Ru. These results are for that crystal, and the structure that is given is the one from which it began. The new cell is 2.4% smaller, and its gap on the k-mesh is 0.26 eV.", "The numbers that follow are only as calculated, and are too unsure to count as results. In PBEsol+U the least direct gap is only 0.29 eV, under our limit of 0.3 eV, below which the response to a field may not be converged.", "The k-mesh may be coarse for the vibrations. It wasn't refined further, since a small error in their forces would change the static permittivity by under 4%.", "Electronic permittivity ε∞, with the ions held: 14.83 along b, and from 7.16 to 16.32 in the plane of a and c, with a mean of 12.77. Well below the gap and above the vibrations, the mean gives a refractive index of 3.573, and the birefringence is 1.363. The least direct gap is only 0.29 eV in PBEsol+U, whose gaps are usually too narrow, so the electronic permittivity and the figures that follow from it may be too large. In our tests r²SCAN's ε∞ was 7% above measurement in GaAs, but 29% in Cu₂O, whose band edge has d states.", "Born charges in e, as means over directions: Ba1 +3.66 (principal values +3.33, +3.69 and +3.95), Ba2 +2.70, Ru +6.87 (principal values +5.84, +6.99 and +7.79), O1 −2.63 (principal values −4.60, −1.70 and −1.57), O2 −2.67 (principal values −4.45, −2.07 and −1.50), O3 −2.66 (principal values −4.60, −1.95 and −1.45).", "Static permittivity, with the ions free and the cell held: 32.1 along b, and from 23.9 to 35.8 in the plane of a and c, with a mean of 30.6. Of the 17.8 that the ions add to the mean permittivity, 3.62 comes from the vibration at 141 cm⁻¹ (kinetic energy 42% O, 33% Ba and 25% Ru), 3.07 from that at 132 cm⁻¹ (42% O, 36% Ba and 22% Ru) and 1.83 from that at 137 cm⁻¹ (70% Ba and 22% O). The lowest vibration that adds 0.1 or more is at 63 cm⁻¹ (90% Ba), and adds 0.42. The polar vibrations' mean frequency, weighted by what each adds and taken over inverse squares, is 143 cm⁻¹.", "Optical vibrations at Γ, without the longitudinal shift, run from 50 to 683 cm⁻¹, and number 57. The lowest optical vibration's kinetic energy is 76% Ba, 13% O and 11% Ru, and the highest one's 100% O. With the field that a long polar wave brings, the polar vibrations reach 616 cm⁻¹ at most, so the highest frequency is still the 683 of one that isn't polar.", "The remaining notes are on the crystal's structure and ground state.", "Without a U, the gap in r²SCAN of a compound with moments on an open d shell can be several times too narrow.", "The ground state leaves out spin–orbit coupling, which is strong on Ru, and can change or remove the moments, and with them the order and any gap."]}, "run_times": {"this_property": ["PBEsol+U single point, 8 runs (40 atoms, spin-polarised): from 13 s (18 k-points) to 54 s (96 k-points) on 16 vCPUs (AMD EPYC), summing to 3.1 min.", "PBEsol+U search for the lowest filling of the orbitals (40 atoms, 9 k-points, spin-polarised, light settings): 9.0 min on 4 vCPUs (AMD EPYC).", "PBEsol+U relaxation (40 atoms, 32 k-points, spin-polarised, 7 steps): 56 s on 16 vCPUs (AMD EPYC).", "PBEsol+U single point with band energies, 2 runs (40 atoms, 54 k-points, spin-polarised): 67 s (bands at 60 k-points) and 80 s (bands at 94 k-points) on 16 vCPUs (AMD EPYC).", "PBEsol+U DFPT Γ-point phonons, permittivity and Born charges with their ground state (40 atoms, 54 k-points, spin-polarised): 3.3 h on 32 vCPUs (AMD EPYC).", "Together these used 109 vCPU-hours."]}}